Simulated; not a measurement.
{"formula": "BaCa5Te6", "space_group": "C2/m", "property": "point defect", "of": {"defect": "Ba on Ca's site", "site": ["Ca", "4g", 0, 0.3323, 0]}, "method": {"name": "r²SCAN+rVV10 supercell at one k-point, searched from several starting structures in PBEsol, corrected for its size, and set against HSE06's band edges", "program": "VASP 6.6.1, with our DFT code for the band edges and the permittivity, and pydefect 0.10.1 for the correction"}, "notes": ["Charges from +2 to −2 were calculated, in a supercell of 48 atoms whose images lie 12.1 Å apart. There, at one mean-value k-point, away from Γ, VASP relaxed 18 defect structures with PBEsol, and then, with r²SCAN+rVV10, the best at each charge that the defect held. A relaxation stops, often at its first step in the second functional, once it is predicted to gain under 4 meV more in the first or 8 meV in the second, and that gain is counted. One that runs out of steps may have up to 50 meV left. The size correction (after Kumagai and Oba) uses a static permittivity of 11.7 to 12.0 by axis. Of three sites it is on the one that is lowest at a charge of 0, by 0.14 and 0.16 eV in PBEsol. Its other charges were started only there, and on another site its levels may differ.", "An electron that might trap itself beside it wasn't sought. Only the nearest neighbours are listed, so longer bonds may be left out.", "The remaining notes are on the crystal's structure and ground state.", "The gap in r²SCAN+rVV10 is typically 20 to 30% too narrow, by our tests.", "With spin–orbit coupling a gap in r²SCAN+rVV10 is usually too narrow, so it needn't be nearer the real one than the gap without."], "caution": "Some of these results are doubtful; see the notes after them.", "values": {"host_band_gap_eV": 2.26, "stable_charges": [0], "transition_levels": [], "formation_energy_with_fermi_level_at_valence_band_top_eV": {"0": 0.31}, "formation_energy_with_fermi_level_in_mid_gap_eV": 0.31, "growth_for_these_energies": {"favours_the_defect": "most", "chemical_potentials_from_elements_at_0_K_eV": {"Ba": -0.37, "Ca": 0.0}, "in_equilibrium_with": ["the phases into which the crystal would decompose, in its place", "solid BaTe from the Materials Project", "solid CaTe from the Materials Project"]}}, "structure": {"cell": {"a": 7.926, "b": 13.724, "c": 7.918, "beta": 109.57}, "sites": [["Ba", "2a", 0, 0, 0], ["Ca", "2d", 0, 0.5, 0.5], ["Ca", "4g", 0, 0.3323, 0], ["Ca", "4h", 0, 0.1632, 0.5], ["Te", "4i", 0.2622, 0, 0.7416], ["Te", "8j", 0.2391, 0.3257, 0.7414]], "relaxed_in": "r²SCAN+rVV10", "starting_structure": "a calculated one from the Alexandria database"}, "ground_state": {"method": "r²SCAN+rVV10", "program": "our DFT code", "energy_above_hull_meV_per_atom": 25, "magnetic_order": "none"}, "notes_on_the_results": {"notes": ["Aligned by the mean electrostatic potential, HSE06's valence-band top lies 0.24 eV below r²SCAN+rVV10's, and its conduction-band bottom 0.18 eV above r²SCAN+rVV10's, whose gap is 1.84 eV with the supercell's settings. These values leave out spin–orbit coupling, which narrows the ground state's gap by 0.26 eV. Unless it is said below, a deep level stays put while those edges move, so its depth changes by that edge's shift.", "The defect is neutral at every Fermi level, with no level in the gap.", "At a charge of 0, it has 6 Te at 3.39 Å, where Ca had 6 Te at 3.22 Å.", "These energies put the crystal 25 meV per atom above its competing phases of other formulas, which is within the functional's error, so it is taken as level with them, which narrows the chemical potentials' range or fixes them.", "With the Fermi level at the valence-band top, the formation energy is 1.96 eV at a charge of +2. By these runs that charge is never stable, and in a larger cell the defect may not keep it."], "on_the_method": {"known_error": "This sort of defect wasn't checked systematically, but donors' levels deeper than 0.1 eV were 0.4 eV from measured ones on average, and anion vacancies' 0.6 eV; formation energies were 0.5 eV off for Schottky and Frenkel pairs, nearly all in halides, and a like calculation of neutral oxygen vacancies was 0.8 eV off."}}, "run_times": {"this_property": ["Our DFT code, r²SCAN single point, 2 runs (12 atoms): 14 s (3×3×3 k-mesh) and 36 s (96 k-points) on 4 vCPUs (AMD EPYC).", "Our DFT code, r²SCAN single point with band energies, 2 runs (12 atoms, 3×3×3 k-mesh): 14 s (bands at 52 k-points) and 16 s (bands at 80 k-points) on 16 vCPUs (AMD EPYC).", "Our DFT code, r²SCAN single point with band energies (12 atoms, 3×3×3 k-mesh, bands at 26 k-points): 26 s on 4 vCPUs (AMD EPYC).", "Our DFT code, HSE06 single point with band energies, 2 runs (12 atoms, 3×3×3 k-mesh): 2.3 min (bands at 1 k-point) and 3.0 min (bands at 3 k-points) on 16 vCPUs (Intel Xeon).", "Our DFT code, r²SCAN single point with band energies (12 atoms, 60 k-points, bands at 4 k-points): 8 s on 4 vCPUs (AMD EPYC).", "Our DFT code, r²SCAN DFPT Γ-point phonons, permittivity and Born charges with their ground state (12 atoms, 36 k-points, further k-points of its own for the field's response): 2.3 min on 16 vCPUs (Intel Xeon).", "pydefect, finite-size charge corrections, 15 runs: 1 to 3 s each on 4 vCPUs, summing to 25 s.", "Its runs, timed or not, include those on the perfect crystal, and any on an element, but not those behind its hull of competing phases."]}}